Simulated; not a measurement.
{"formula": "Cs2PdCl6", "space_group": "Fm-3m", "property": "effective masses", "method": {"name": "r²SCAN+rVV10 without spin–orbit coupling or phonons, as the bare bands' conductivity masses, averaged over each edge's carriers at 300 K", "program": "The DFT code and BoltzTraP2 26.3.1", "known_error": "In our tests against HSE06 with spin–orbit coupling, r²SCAN's mean masses were 8% off for the electrons of 12 semiconductors and 13% off for the holes of nine, which were mostly too light."}, "notes": ["The distance to the next band is the least at one k-point, among the states within 0.1 eV of the edge.", "Spin–orbit coupling splits a degenerate valence top, and in our tests on nine cubic crystals made the holes' density-of-states mass 1.8 times lighter.", "The remaining notes are on the crystal's structure and ground state.", "In our tests on compounds of Rh, Ir, Pd, Pt or Au with oxygen or a halogen, the gap in r²SCAN+rVV10 was typically 30 to 50% narrower than HSE06's, which may itself be too wide."], "structure": {"cell": {"a": 10.115}, "sites": [["Cs", "8c", 0.25, 0.25, 0.25], ["Pd", "4a", 0, 0, 0], ["Cl", "24e", 0.2309, 0, 0]], "relaxed_in": "r²SCAN+rVV10", "starting_structure": "a calculated one from the Materials Project"}, "values": {"electron_mass_mₑ": 0.92, "electron_density_of_states_mass_mₑ": 1.8, "effective_density_of_conduction_states_at_300_K_per_cm3": 6.2e+19, "conduction_bottom_at": "X", "distance_to_the_next_conduction_band_eV": 0.58, "hole_mass_mₑ": 2.6, "hole_density_of_states_mass_mₑ": 9.1, "effective_density_of_valence_states_at_300_K_per_cm3": 6.8e+20, "valence_top_at": "Γ", "distance_to_the_next_valence_band_eV": 0.0}, "ground_state": {"method": "r²SCAN+rVV10", "program": "dft", "energy_above_hull_meV_per_atom": 0, "magnetic_order": "none"}, "notes_on_the_results": {"notes": ["Three bands meet at the valence top, to within 5 meV."]}, "run_times": {"this_property": ["r²SCAN+rVV10 single point with band energies (9 atoms, 4×4×4 k-mesh, bands at 16 k-points): 7 s on 4 vCPUs (AMD EPYC).", "r²SCAN+rVV10 single point with band energies, 4 runs (9 atoms, 4×4×4 k-mesh): from 6 s (bands at 88 k-points) to 11 s (bands at 320 k-points) on 16 vCPUs (AMD EPYC), summing to 30 s.", "BoltzTraP2, band interpolation and Boltzmann transport (9 atoms, 10 bands, 197 irreducible k-points): 6 s on 4 vCPUs (Intel Xeon).", "Together these used 8.9 vCPU-minutes."]}}